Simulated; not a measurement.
{"formula": "CaPdTeO6", "space_group": "P-31c", "property": "phonon spectrum", "method": {"name": "harmonic phonons by finite displacements in r²SCAN", "program": "The DFT code for the forces and phonopy 4.13 for the interpolation, with our own scripts for the force constants and sums", "known_error": "In our tests of r²SCAN on insulators without moments, the highest optical frequency at Γ, without any longitudinal shift, was typically 1.3% from the measured one (91 crystals) and the entropy at 298 K 1.2% (62), with nine in ten within about 6 and 4%, but one soft polar mode was 30% too low."}, "notes": ["The force constants are from frozen waves at 4 distinct wavevectors, on a superlattice that is at least 10 Å across.", "The LO–TO splitting is from Born charges and ε∞ found by perturbation theory with r²SCAN.", "The optical frequencies at Γ are without the shift of the longitudinal modes.", "The sums over the modes are given whether or not the crystal survives to each temperature, and leave out anharmonicity and thermal expansion.", "An instability between the calculated wavevectors could be missed, as could a weak one to a uniform strain.", "The Debye temperature is that of a Debye spectrum with the same mean frequency, and can lie far from the usual one, which rests on the sound waves.", "The dispersion's lines are in the reciprocal axes of the conventional cell, and run from Γ up to the wave that doubles the primitive cell. A point with * is interpolated, which is least sure for the lowest branches, and can make a real mode imaginary. At ζ = 0 the longitudinal modes have their shift for that direction.", "The values leave out spin–orbit coupling.", "The remaining notes are on the crystal's structure and ground state.", "In our tests on compounds of Rh, Ir, Pd, Pt or Au with oxygen or a halogen, the gap in r²SCAN was typically 30 to 50% narrower than HSE06's, which may itself be too wide."], "structure": {"cell": {"a": 5.162, "c": 10.092}, "sites": [["Ca", "2b", 0, 0, 0], ["Pd", "2c", "1/3", "2/3", 0.25], ["Te", "2d", "2/3", "1/3", 0.25], ["O", "12i", 0.0092, 0.3695, 0.6432]], "relaxed_in": "r²SCAN", "starting_structure": "a calculated one from the Alexandria database"}, "values": {"has_imaginary_modes": false, "highest_frequency_cm-1": 698, "optical_frequencies_at_gamma_cm-1": [71, 71, 104, 176, 176, 179, 195, 195, 196, 212, 223, 223, 242, 242, 266, 273, 276, 320, 320, 322, 322, 332, 335, 335, 345, 345, 345, 510, 510, 512, 512, 562, 562, 562, 562, 565, 571, 585, 590, 592, 592, 600, 600, 623, 670, 670, 673, 673, 681, 684, 689], "highest_longitudinal_frequency_at_gamma_cm-1": 696, "frequencies_at_zone_boundary_cm-1": {"A": [47, 47, 47, 47, 72, 72, 187, 187, 187, 187, 199, 199, 232, 232, 232, 232, 238, 238, 297, 297, 321, 321, 321, 321, 339, 339, 341, 341, 341, 341, 511, 511, 511, 511, 562, 562, 562, 562, 568, 568, 587, 587, 596, 596, 596, 596, 672, 672, 672, 672, 682, 682, 691, 691], "M": [75, 81, 92, 115, 117, 134, 165, 166, 179, 186, 196, 200, 203, 220, 229, 239, 244, 251, 257, 269, 273, 295, 296, 300, 312, 314, 351, 351, 368, 379, 517, 523, 530, 530, 551, 552, 566, 567, 577, 577, 602, 606, 613, 614, 617, 625, 629, 632, 671, 672, 672, 678, 686, 692], "L": [86, 86, 98, 98, 124, 124, 172, 172, 182, 182, 190, 190, 212, 212, 233, 233, 249, 249, 264, 264, 284, 284, 299, 299, 313, 313, 351, 351, 374, 374, 520, 520, 530, 530, 553, 553, 566, 566, 577, 577, 603, 603, 613, 613, 619, 619, 634, 634, 672, 672, 674, 674, 689, 689]}, "dispersion_cm-1": {"(ζ, 0, 0)": {"ζ = 0": [0, 0, 0, 71, 71, 104, 176, 176, 179, 195, 196, 209, 212, 223, 227, 242, 242, 266, 273, 276, 320, 322, 322, 332, 333, 335, 339, 345, 345, 345, 510, 512, 512, 562, 562, 562, 562, 565, 571, 575, 585, 590, 592, 600, 600, 623, 635, 670, 673, 673, 681, 684, 689, 696], "ζ = 1/4*": [50, 67, 78, 88, 123, 128, 161, 171, 180, 185, 188, 192, 200, 227, 230, 241, 241, 245, 273, 281, 293, 304, 314, 315, 319, 324, 344, 349, 359, 369, 514, 516, 537, 541, 541, 557, 562, 571, 579, 580, 596, 600, 603, 608, 613, 619, 632, 653, 673, 675, 676, 678, 686, 694], "ζ = 1/2": [75, 81, 92, 115, 117, 134, 165, 166, 179, 186, 196, 200, 203, 220, 229, 239, 244, 251, 257, 269, 273, 295, 296, 300, 312, 314, 351, 351, 368, 379, 517, 523, 530, 530, 551, 552, 566, 567, 577, 577, 602, 606, 613, 614, 617, 625, 629, 632, 671, 672, 672, 678, 686, 692]}, "(ζ, ζ, 0)": {"ζ = 0": [0, 0, 0, 71, 71, 104, 176, 176, 179, 195, 196, 209, 212, 223, 227, 242, 242, 266, 273, 276, 320, 322, 322, 332, 333, 335, 339, 345, 345, 345, 510, 512, 512, 562, 562, 562, 562, 565, 571, 575, 585, 590, 592, 600, 600, 623, 635, 670, 673, 673, 681, 684, 689, 696], "ζ = 1/3*": [107, 107, 121, 121, 134, 137, 153, 153, 162, 162, 198, 203, 210, 219, 219, 219, 232, 232, 271, 271, 292, 299, 303, 303, 325, 325, 339, 339, 369, 378, 519, 521, 526, 526, 556, 557, 557, 559, 572, 572, 606, 606, 618, 618, 618, 629, 630, 630, 672, 672, 674, 674, 689, 689], "ζ = 1/2": [75, 81, 92, 115, 117, 134, 165, 166, 179, 186, 196, 200, 203, 220, 229, 239, 244, 251, 257, 269, 273, 295, 296, 300, 312, 314, 351, 351, 368, 379, 517, 523, 530, 530, 551, 552, 566, 567, 577, 577, 602, 606, 613, 614, 617, 625, 629, 632, 671, 672, 672, 678, 686, 692]}, "(0, 0, ζ)": {"ζ = 0": [0, 0, 0, 71, 71, 104, 176, 176, 195, 195, 196, 201, 223, 223, 224, 242, 242, 266, 273, 308, 320, 320, 322, 322, 332, 335, 335, 345, 345, 345, 510, 510, 512, 512, 562, 562, 562, 562, 565, 571, 585, 590, 592, 592, 600, 600, 670, 670, 673, 673, 681, 684, 689, 692], "ζ = 1/4*": [25, 25, 38, 64, 64, 95, 180, 180, 192, 192, 197, 200, 225, 225, 228, 238, 238, 253, 284, 305, 320, 320, 322, 322, 334, 337, 337, 344, 344, 344, 510, 510, 512, 512, 562, 562, 562, 562, 566, 570, 586, 589, 593, 593, 599, 599, 670, 670, 673, 673, 681, 684, 689, 691], "ζ = 1/2": [47, 47, 47, 47, 72, 72, 187, 187, 187, 187, 199, 199, 232, 232, 232, 232, 238, 238, 297, 297, 321, 321, 321, 321, 339, 339, 341, 341, 341, 341, 511, 511, 511, 511, 562, 562, 562, 562, 568, 568, 587, 587, 596, 596, 596, 596, 672, 672, 672, 672, 682, 682, 691, 691]}}, "density_of_states": {"bin_width_cm-1": 40, "percent_of_modes": [0, 3, 5, 4, 9, 8, 7, 8, 7, 3, 0, 0, 3, 8, 9, 12, 9, 4]}, "mean_frequency_cm-1": 395, "mean_frequency_by_element_cm-1": {"Ca": 203, "Pd": 274, "Te": 250, "O": 472}, "debye_temperature_of_the_mean_frequency_K": 758, "widest_gap_cm-1": 130, "branch_groups": [{"branches": 30, "range_cm-1": [0, 380], "kinetic_energy_percent": {"O": 46, "Ca": 20, "Te": 17, "Pd": 16}}, {"branches": 24, "range_cm-1": [510, 698], "kinetic_energy_percent": {"O": 92}}], "zero_point_energy_meV_per_atom": 73.5, "vibrational_free_energy_meV_per_atom": {"50 K": 73, "100 K": 72, "200 K": 65, "298 K": 50, "600 K": -28, "1000 K": -186}, "vibrational_entropy_J_per_K_mol_atoms": {"50 K": 1.0, "100 K": 3.8, "200 K": 10.7, "298 K": 17.1, "600 K": 31.7, "1000 K": 43.7}, "isochoric_heat_capacity_J_per_K_mol_atoms": {"50 K": 2.2, "100 K": 6.6, "200 K": 13.8, "298 K": 18.1, "600 K": 22.8, "1000 K": 24.1}, "isochoric_specific_heat_at_298_K_J_per_g_K": 0.441, "mean_on_site_force_constant_N_per_m": {"Ca": 107, "Pd": 647, "Te": 699, "O": 240}, "rms_displacement_along_one_axis_at_298_K_Å": {"Ca": 0.081, "Pd": 0.06, "Te": 0.061, "O": 0.083}, "rms_displacement_along_one_axis_at_0_K_Å": {"Ca": 0.048, "Pd": 0.03, "Te": 0.029, "O": 0.054}, "rms_displacement_by_axis_at_298_K_Å": {"Ca": {"c": 0.075, "perpendicular to c": 0.084}, "Pd": {"c": 0.07, "perpendicular to c": 0.054}, "Te": {"c": 0.071, "perpendicular to c": 0.055}, "O": {"c": 0.089, "perpendicular to c": 0.079}}}, "ground_state": {"method": "r²SCAN", "program": "dft", "energy_above_hull_meV_per_atom": 0, "magnetic_order": "none"}, "notes_on_the_results": {"notes": ["The zone's boundary is listed only where a wave doubles the cell. The softest mode there has 36% of its kinetic energy on Te, 30% on Pd and 27% on O, and moves the atoms mostly perpendicular to c."]}, "run_times": {"this_property": ["r²SCAN single point (18 atoms, 144 k-points): 18 s on 4 vCPUs (AMD EPYC).", "r²SCAN single point, 47 runs: from 16 s (18 atoms, 144 k-points) to 46 s (36 atoms, 72 k-points) on 16 vCPUs, summing to 26 min.", "r²SCAN DFPT permittivity and Born charges with their ground state (18 atoms, 75 k-points, further k-points of its own for the field's response): 16 s on 16 vCPUs (AMD EPYC).", "phonopy, phonon spectrum and thermal properties from given force constants (18 atoms): 6 s on 4 vCPUs (AMD EPYC).", "phonopy, phonon density of states from given force constants (18 atoms): 4 s on 4 vCPUs (AMD EPYC).", "phonopy, phonon dispersion from given force constants (18 atoms): 2 s on 4 vCPUs (AMD EPYC).", "Together these used 6.9 vCPU-hours."]}}